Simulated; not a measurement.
{"formula": "Mg3HgS4", "space_group": "P-43m", "property": "quasiparticle band gap", "method": {"name": "G₀W₀ from r²SCAN, without phonons or spin–orbit coupling, but for the values that name the coupling", "program": "dft", "known_error": "In our tests on 16 semiconductors with heavy atoms, none an oxide, G₀W₀ from r²SCAN missed the measured band gap by 0.2 eV on average without spin–orbit coupling, and by 0.13 with it."}, "notes": ["For the gap with spin–orbit coupling, each band edge is moved as the coupling moves it in r²SCAN.", "Excitons absorb light below this gap: by some tens of meV in a covalent semiconductor, by up to several tenths of an eV in an oxide, and by 1 to 4 eV where molecular ions or separate groups, such as NO₂⁻ or VO₄³⁻, hold them.", "The DFT code gives the quasiparticle levels, and our own scripts extrapolate them in plane waves and k-points and interpolate them onto a denser mesh of k-points."], "structure": {"cell": {"a": 5.724}, "sites": [["Mg", "3c", 0, 0.5, 0.5], ["Hg", "1a", 0, 0, 0], ["S", "4e", 0.2587, 0.2587, 0.2587]], "relaxed_in": "r²SCAN", "starting_structure": "a calculated one, made by putting other elements into a structure from the Materials Project or the Crystallography Open Database and relaxing it with the learned potential PET-OMat"}, "values": {"band_gap_eV": 3.64, "gap_type": "direct", "valence_top_at": "Γ", "conduction_bottom_at": "Γ", "least_direct_gap_eV": 3.64, "numerical_error_eV": 0.07, "quasiparticle_weight_at_valence_top": 0.77, "quasiparticle_weight_at_conduction_bottom": 0.81, "gap_between_the_same_states_in_r²SCAN_eV": 2.4, "gap_between_the_same_states_with_bare_exchange_eV": 8.9, "band_gap_with_spin_orbit_eV": 3.62, "least_direct_gap_with_spin_orbit_eV": 3.62}, "ground_state": {"method": "r²SCAN", "program": "dft", "energy_above_hull_meV_per_atom": 34, "band_gap_eV": 2.4, "band_gap_with_spin_orbit_eV": 2.38, "magnetic_order": "none"}, "notes_on_the_results": {"notes": ["On 32 k-points, with the screening and the empty bands cut off at 100 eV, G₀W₀'s gap is an unconverged 3.48 eV. Extrapolating the mesh, from 16 and 32 points, changes that by +0.05 eV. Extrapolating the basis, by runs with harder PAW files and cutoffs of up to 260 eV on a coarser mesh, and by a remainder that is fitted to higher cutoffs in small cells, changes it by +0.11 eV. The numerical error is about ±0.07 eV, mostly from the basis."]}, "run_times": {"this_property": ["G₀W₀@r²SCAN quasiparticle energies with their ground state, 6 runs (8 atoms): from 6 s (2 k-points, 463 bands, 100 eV screening cutoff) to 33 s (2 k-points, 1,822 bands, 260 eV screening cutoff) on 4 vCPUs (AMD EPYC), summing to 1.8 min.", "r²SCAN single point with band energies (8 atoms, 54 k-points, bands at 3 k-points): 6 s on 4 vCPUs (AMD EPYC).", "r²SCAN+SOC single point with band energies (8 atoms, 54 k-points, with a search for the band edges over many further k-points): 7 s on 16 vCPUs (AMD EPYC).", "Together these used 9.3 vCPU-minutes."]}}